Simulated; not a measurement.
{"formula": "Ti6FeGa2", "space_group": "P-62m", "property": "Bader charges", "method": {"name": "r²SCAN, with Bader's analysis of the density", "program": "our DFT code", "known_error": "In our tests on over 100 crystals, our DFT code's and VASP's mean charges of an element differed by 0.01 e in the median, and by about 0.3 e at most, in perchlorates, where our DFT code's match a calculation with all the electrons."}, "notes": ["A Bader charge is not an oxidation state: in a salt it's usually smaller, and in an alloy it also counts how the atoms share the space.", "Our own script averages the atoms' charges, and gives any maximum of the density on a bond between two like atoms of a non-metal or metalloid to those atoms.", "Electrons between the atoms, as in an electride, count as an atom's unless the density has a maximum there.", "The remaining notes are on the crystal's structure and ground state.", "r²SCAN puts the magnetic metals Cr, Fe and Co too low in energy beside many of their compounds, so one that has been made can seem unstable, most of all where that element is among its competing phases."], "caution": "The crystal's structure or ground state is in some doubt; see the notes after the results.", "structure": {"cell": {"a": 7.333, "c": 3.06}, "sites": [["Ti", "3f", 0.3919, 0, 0], ["Ti", "3g", 0.7486, 0, 0.5], ["Fe", "1a", 0, 0, 0], ["Ga", "2d", "1/3", "2/3", 0.5]], "relaxed_in": "r²SCAN", "starting_structure": "a calculated one from the Alexandria database"}, "values": {"mean_charges_e": {"Ti": 0.96, "Fe": -2.3, "Ga": -1.73}, "mean_basin_volumes_Å3": {"Ti": 12.6, "Fe": 20.7, "Ga": 23.1}}, "ground_state": {"method": "r²SCAN", "program": "our DFT code", "energy_above_hull_meV_per_atom": 44, "magnetic_order": "ferrimagnetic"}, "notes_on_the_results": {"notes": ["The remaining notes are on the crystal's structure and ground state.", "DFT often gives a metal weak moments that the real one lacks, so this one's may not be real."]}, "run_times": {"this_property": ["Our DFT code, r²SCAN single point with Bader charges (9 atoms, 768 k-points, spin-polarised): 3.1 min on 4 vCPUs (AMD EPYC)."]}}